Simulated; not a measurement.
{"formula": "Sr3Al2TiO9", "space_group": "P-3m1", "property": "magnetic ordering temperature, exchange couplings and magnons", "method": {"name": "r²SCAN linear response, with a classical Monte Carlo", "program": "The DFT code and UppASD 6.0.2"}, "notes": ["These values belong to the calculated collinear order, which may well not be the real one, and another order would have others.", "The spins are turned slightly, with all the electrons free to relax, and the energy is mapped on E = −Σ J e·e over pairs of unit vectors, so a positive J favours parallel spins.", "The Curie–Weiss temperature is much rougher than an ordering temperature, and can have the wrong sign where couplings compete.", "A coupling's neighbours are the number of such pairs that an atom of its first site has, on average.", "An element's sites are numbered as they come in the structure.", "The remaining notes are on the crystal's structure and ground state.", "r²SCAN can give a metal moments that are too large, or that the real one lacks, and can choose the wrong order."], "caution": "Some of these results are doubtful; see the notes after them.", "structure": {"cell": {"a": 5.424, "c": 6.646}, "sites": [["Sr", "1a", 0, 0, 0], ["Sr", "2d", "1/3", "2/3", 0.3325], ["Al", "2d", "1/3", "2/3", 0.8362], ["Ti", "1b", 0, 0, 0.5], ["O", "3e", 0.5, 0, 0], ["O", "6i", 0.1691, 0.8309, 0.6701]], "relaxed_in": "r²SCAN", "starting_structure": "a calculated one from the Alexandria database"}, "values": {"curie_temperature_K": 156, "mean_field_temperature_K": 300, "curie_weiss_temperature_K": 289, "model_keeps_the_order": true, "magnon_bandwidth_meV": 1040, "mean_spins_with_what_they_induce_μB": {"O1": 0.34, "O2": 0.16}, "chief_couplings": [{"pair": "O2–O2", "distance_Å": 2.67, "neighbours": 2, "J_meV": 4.2}, {"pair": "O2–O2", "distance_Å": 2.76, "neighbours": 4, "J_meV": 5.1}, {"pair": "O1–O2", "distance_Å": 2.69, "neighbours": 4, "J_meV": 8.4}, {"pair": "O1–O2", "distance_Å": 3.8, "neighbours": 2, "J_meV": 5.3}, {"pair": "O1–O2", "distance_Å": 3.83, "neighbours": 4, "J_meV": 3.3}, {"pair": "O1–O2", "distance_Å": 4.71, "neighbours": 8, "J_meV": -2.0}, {"pair": "O1–O1", "distance_Å": 2.71, "neighbours": 4, "J_meV": 15.0}, {"pair": "O1–O1", "distance_Å": 5.42, "neighbours": 4, "J_meV": 5.1}, {"pair": "O1–O1", "distance_Å": 5.42, "neighbours": 2, "J_meV": 1.7}]}, "ground_state": {"method": "r²SCAN", "program": "dft", "energy_above_hull_meV_per_atom": 59, "magnetic_order": "ferromagnetic", "kind_of_order_is_decided_in_this_method": false}, "notes_on_the_results": {"notes": ["No d or f shell in it has a moment of over 0.25 μB, so the model takes the atoms with the largest moments for its spins. Such moments needn't act as rigid spins, so its temperatures may be far off.", "An oxide or a halide without a gap is often a false metal, whose couplings can be far from the real crystal's.", "In this calculation it is a metal.", "All of one atom's couplings add up to: O1 +96.3, O2 +48.5 meV. The model fades them out between 12 and 24 Å, and each sum is of the faded ones, though the chief couplings are given whole.", "In the model this order is stable against every small turn, so no spiral, canting or other order lies lower.", "Moments this small change their size as they turn, which the model leaves out, so the temperatures may be wrong by a factor of two or more. Couplings that oppose this order cancel 48% of those that favour it. The Monte Carlo's figure is sensitive to errors in that share.", "The magnons are from linear spin-wave theory without anisotropy, and the stiffness D of ħω = Dq² is 390 meV Å². That is an exchange stiffness A of 1.8 pJ/m. But the long waves depend too much on distant couplings for that to be given as a value. The higher magnons would be broadened by the electrons' spin flips. The model holds these small moments at a fixed size, so its magnons may be far off.", "The response is on a k-mesh of 486 points, with a smearing of 0.1 eV.", "A metal's distant couplings converge slowly. In our test on 142 metals of up to 16 atoms, by the force theorem, a k-mesh 1.5 times as fine, with the couplings faded out by 36 Å, changed the mean-field temperature by a median 1%. It changed those stiffnesses and magnon speeds that we would give as values by a median 3%, and one in ten by over 14%, and it reversed the order's stability against small turns in 9 of the metals.", "The remaining notes are on the crystal's structure and ground state.", "The magnetic order is undecided, since the lowest states are too close to rank with confidence.", "The ground state's Fermi level lies about 0.7 eV below a gap of about 3.1 eV, with 2 holes between them for every 15 atoms. The crystal's carriers and moments are those of holes in its anions' p bands. A functional without exact exchange spreads such holes too far, and so can a hybrid on the same symmetric structure. A real crystal would probably trap them, on single anions or in bonds between two, and not be a magnetic metal."]}, "run_times": {"this_property": ["r²SCAN single point (15 atoms, 100 k-points, spin-polarised, light settings): 12 s on 4 vCPUs (AMD EPYC).", "r²SCAN single point with exchange couplings (15 atoms, 486 k-points, spin-polarised): 18 min on 8 vCPUs (Intel Xeon).", "UppASD, classical Heisenberg Monte Carlo temperature scan with the model's ground state and spin waves (9 spins and 13,806 couplings per cell, supercells of some thousands of spins): 11 min on 4 vCPUs (AMD EPYC).", "Together these used 3.1 vCPU-hours."]}}